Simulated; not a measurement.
{"formula": "USi2", "space_group": "P6/mmm", "property": "Bader charges", "method": {"name": "r²SCAN, with Bader's analysis of the density", "program": "our DFT code", "known_error": "In our tests on over 100 crystals, our DFT code's and VASP's mean charges of an element differed by 0.01 e in the median, and by about 0.3 e at most, in perchlorates, where our DFT code's match a calculation with all the electrons."}, "notes": ["A Bader charge is not an oxidation state: in a salt it's usually smaller, and in an alloy it also counts how the atoms share the space.", "Our own script averages the atoms' charges, and gives any maximum of the density on a bond between two like atoms of a non-metal or metalloid to those atoms.", "Electrons between the atoms, as in an electride, count as an atom's unless the density has a maximum there.", "The values leave out spin–orbit coupling.", "The remaining notes are on the crystal's structure and ground state.", "A partly filled 5f shell has several states in r²SCAN, and a calculation can end in one that is up to 0.1 eV per atom above the lowest, with another gap and another ranking of the magnetic orders. In our tests, r²SCAN's volumes for metals with moments on uranium ran from 4% too small to 7% too large.", "DFT can miss strong correlation in the 5f bands of uranium, so the real states at the Fermi level may be quite different.", "r²SCAN can give a metal moments that are too large, or that the real one lacks, and can choose the wrong order."], "caution": "The crystal's structure or ground state is in some doubt; see the notes after the results.", "values": {"mean_charges_e": {"U": 1.39, "Si": -0.7}, "mean_basin_volumes_Å3": {"U": 20.8, "Si": 17.5}}, "structure": {"cell": {"a": 4.017, "c": 3.986}, "sites": [["U", "1a", 0, 0, 0], ["Si", "2d", "1/3", "2/3", 0.5]], "relaxed_in": "r²SCAN", "starting_structure": "a measured one from the Crystallography Open Database"}, "ground_state": {"method": "r²SCAN", "program": "our DFT code", "energy_above_hull_meV_per_atom": 0, "magnetic_order": "antiferromagnetic"}, "notes_on_the_results": {"notes": ["The remaining notes are on the crystal's structure and ground state.", "The ground state's moments on uranium are the spins alone, without the orbital moments that spin–orbit coupling brings. The real moments on uranium, and their order, may be quite different, and in many such metals they vanish.", "In its magnetic order, a distortion strains the crystal by up to 0.4%, which is averaged out in the structure that is given."]}, "run_times": {"this_property": ["Our DFT code, r²SCAN single point with Bader charges (12 atoms, 2,000 k-points, spin-polarised): 4.2 min on 16 vCPUs (AMD EPYC)."]}}